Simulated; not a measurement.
{"formula": "AgBiSCl2", "space_group": "Cmcm", "property": "point defect", "of": {"defect": "Sn on Bi's site"}, "method": {"name": "HSE06 supercell at one k-point, with the atoms held where r²SCAN left them after a search in PBEsol, and corrected for its size", "program": "VASP 6.6.1, with our DFT code for the band gap and the permittivities, and pydefect 0.10.1 for the correction"}, "notes": ["Charges from +1 to −1 were calculated, in a supercell of 50 atoms whose images lie 11.3 Å apart. There, at one mean-value k-point, away from Γ, VASP relaxed eight defect structures with PBEsol, and then, with r²SCAN, the best at each charge that the defect held. A relaxation stops, often at its first step in the second functional, once it is predicted to gain under 4 meV more in the first or 8 meV in the second, and that gain is counted. One that runs out of steps may have up to 50 meV left. The size correction (after Kumagai and Oba) uses a static permittivity taken as 14 to 166 by axis. In our DFT code's perturbation theory with r²SCAN a polar vibration is too near zero in frequency to fix the permittivity, and that vibration is taken as real and very soft.", "Only the nearest neighbours are listed, so longer bonds may be left out.", "The remaining notes are on the crystal's structure and ground state.", "r²SCAN puts Cu's and Ag's filled d levels too high, so such a compound's gap is typically 1 to 2 eV too narrow, and can close.", "With spin–orbit coupling a gap in r²SCAN is usually too narrow, so it needn't be nearer the real one than the gap without."], "caution": "Some of these results are doubtful; see the notes after them.", "structure": {"cell": {"a": 4.022, "b": 13.846, "c": 8.741}, "sites": [["Ag", "4a", 0, 0, 0], ["Bi", "4c", 0, 0.2911, 0.25], ["S", "4c", 0, 0.9186, 0.25], ["Cl", "8f", 0, 0.3427, 0.5614]], "relaxed_in": "r²SCAN", "starting_structure": "a measured one from the Crystallography Open Database"}, "values": {"host_band_gap_eV": 1.96, "stable_charges": [0, -1], "transition_levels": [{"charges": "0/-1", "above_valence_band_eV": 0.0, "below_conduction_band_eV": 1.96, "kind": "shallow acceptor"}]}, "ground_state": {"method": "r²SCAN", "program": "our DFT code", "energy_above_hull_meV_per_atom": 0, "magnetic_order": "none"}, "notes_on_the_results": {"notes": ["VASP then ran HSE06 on two of the defect's structures and on the perfect cell, with the atoms held. Those are the states that were stable in r²SCAN or might become so, and the hybrid hasn't tested any other charge. The valence-band top is the perfect cell's highest level, moved by r²SCAN's step from its k-point to the true top, and the gap of 2.0 eV is HSE06's by our DFT code. These values leave out spin–orbit coupling, which narrows the ground state's gap by 0.39 eV.", "As the Fermi level rises through the gap, the defect's charge goes from 0 to −1. (0/−1) is shallow: no deeper state of its hole was found, and a hydrogen-like model with a calculated band mass of 0.92 free-electron masses binds it by under 0.01 eV. No positive state was found to be stable in the gap.", "Counting from the valence-band top, the study from r²SCAN's energies, in the same gap, has (0/−1) shallow, under 0.01 eV from the valence-band top by a hydrogen-like model.", "At a charge of −1, it has 2 S at 2.72 Å and 6 Cl at 2.90 to 3.27 Å, where Bi had 2 S at 2.68 Å and 6 Cl at 2.81 to 3.19 Å.", "In HSE06 some of the charge is in a band at a charge of 0, so that state is left out.", "These further numbers aren't settled. A state at a charge of 0 isn't counted, since some of the charge is in a band. If it is counted, then by HSE06's own states, at 0 and −1, (0/−1) lies 0.10 eV above the valence-band top. The energy of so spread a hole depends on the cell. At its one k-point, the perfect crystal's highest filled level lies 0.09 eV below the valence-band top, and the hole gains up to 0.11 eV by exchange with itself.", "A shallow level's depth isn't the hybrid's own, since the model takes its mass and permittivity from the study in r²SCAN. In the study in r²SCAN, one hole traps itself in the perfect crystal by perhaps 0.19 eV, which is more than a shallow level here binds it. So it may trap itself beside the defect too, and that level be deeper."], "on_the_method": {"known_error": "Twenty donors' levels were 0.13 eV from measured ones on average, but the eight deeper than 0.1 eV were 0.3 off and the worst 1.2."}}, "run_times": {"this_property": ["Our DFT code, r²SCAN single point, 2 runs (10 atoms): 8 s (40 k-points) and 18 s (162 k-points) on 4 vCPUs (AMD EPYC).", "Our DFT code, HSE06 single point with band energies (10 atoms, 81 k-points, bands at 2 k-points): 68 s on 16 vCPUs (AMD EPYC).", "Our DFT code, r²SCAN single point with band energies (10 atoms, 96 k-points, bands at 4 k-points): 12 s on 4 vCPUs (Intel Xeon).", "Our DFT code, r²SCAN DFPT Γ-point phonons, permittivity and Born charges with their ground state (10 atoms, 120 k-points, further k-points of its own for the field's response): 61 s on 16 vCPUs (AMD EPYC).", "Our DFT code, r²SCAN DFPT Γ-point phonons with their ground state (10 atoms, 400 k-points): 73 s on 16 vCPUs (AMD EPYC).", "pydefect, finite-size charge corrections, 8 runs: 2 to 3 s each on 4 vCPUs (AMD EPYC), summing to 22 s.", "Its runs, timed or not, include those on the perfect crystal, and the semilocal search for the defect's structures."]}}